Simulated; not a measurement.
{"formula": "C12H12ClCuN4O4S4", "space_group": "P-1", "property": "relaxed structure and formation energy", "method": {"name": "r²SCAN+rVV10", "program": "dft", "known_error": "On molecular and organic crystals with hydrogen in our tests, none with a Hubbard U, it put 14 formation energies 0.1 eV per atom below their measured enthalpies, and made volumes 5% too small, on average. Its competing phases and elements may have used any of our builds. Put on one zero, their energies agreed within 0.13 meV per atom in nine of ten, but about one magnetic run in fifty ended in another state."}, "notes": ["The hull is built from a list of measured and predicted phases of these elements, in the same method. Most of those were relaxed by a learned potential and then loosely by DFT, which in a few left the potential's cell as it was.", "In our tests the cohesive energies of 22 transition metals missed by 0.4 eV per atom on average, and a compound carries its elements' errors in proportion.", "The formation energy leaves out zero-point energy, which matters with so much hydrogen.", "An organic compound can lie far above the hull and still keep, since its bonds change only over high barriers.", "The groups are judged by their atoms' distances, and leave out bonds to metals.", "A label such as C1 counts that element's sites, in the structure's order.", "The formation energy is relative to fcc Cu, graphite, O₂ molecules, N₂ molecules, H₂ molecules, orthorhombic S₈ and Cl₂ molecules.", "Our list of phases has no other structure of this formula, so none was compared.", "r²SCAN+rVV10 puts Cu's and Ag's filled d levels too high, so such a compound's gap is typically 0.6 to 1.1 eV too narrow, and can close."], "values": {"formation_energy_eV_per_atom": 0.052, "energy_above_hull_meV_per_atom": 544, "cohesive_energy_eV_per_atom": 4.39, "band_gap_eV": 2.17, "gap_is_direct": false, "least_direct_gap_eV": 2.21, "density_g_per_cm3": 1.88, "volume_Å3_per_atom": 11.73, "magnetic_order": "none", "covalent_groups_of_non_metals_per_formula_unit": {"C6H6N2S2": 2, "ClO4": 1}, "dimensions_of_bonding": 2, "is_polar": false, "nearest_neighbours_Å": {"C–H": 1.09, "C–N": 1.16, "C–C": 1.4, "O–Cl": 1.45, "C–S": 1.71, "Cu–N": 1.93}, "neighbours": {"Cu": "4 N (1 at 1.93 and 3 at 1.94 Å) [CuN₄ tetrahedron]", "C1, C3, C4 and C12": "1 N at 1.16 Å and 1 C at 1.40 to 1.41 Å (N–C–C 177 to 179°)", "C2, C7, C8 and C11": "3 H at 1.09 Å and 1 S at 1.80 Å", "C5 and C9": "3 C at 1.40 to 1.41 Å", "C6 and C10": "1 C at 1.40 Å and 2 S at 1.71 to 1.73 Å", "O1, O2, O3 and O4": "1 Cl at 1.45 to 1.46 Å", "N1, N2, N3 and N4": "1 C at 1.16 Å and 1 Cu at 1.93 to 1.94 Å (C–N–Cu 164 to 173°)", "H1, H2, H3, H4, H5, H6, H7, H8, H9, H10, H11 and H12": "1 C at 1.09 Å", "S1, S2, S3 and S4": "2 C at 1.71 to 1.80 Å (105 to 108° apart)", "Cl": "4 O (3 at 1.45 and 1 at 1.46 Å)"}, "lowest_mixture_of_other_formulas": [{"formula": "(NH4)2SO4", "space_group": "Pna2_1", "share_of_atoms": 0.395, "formation_energy_eV_per_atom": -0.92, "structure_is_from": "the Materials Project"}, {"formula": "C", "share_of_atoms": 0.316}, {"formula": "NH4Cl", "space_group": "P-43m", "share_of_atoms": 0.158, "formation_energy_eV_per_atom": -0.706, "structure_is_from": "the Materials Project"}, {"formula": "CuS2", "space_group": "Pnnm", "share_of_atoms": 0.079, "formation_energy_eV_per_atom": -0.214, "structure_is_from": "the Materials Project"}, {"formula": "N2", "space_group": "P4_2/mnm", "share_of_atoms": 0.026, "formation_energy_eV_per_atom": -0.047, "structure_is_from": "the Materials Project"}, {"formula": "S", "share_of_atoms": 0.026}], "energy_above_that_mixture_meV_per_atom": 544}, "structure": {"cell": {"a": 7.433, "b": 7.532, "c": 16.018, "alpha": 95.82, "beta": 90.6, "gamma": 91.38}, "sites": [["Cu", "2i", 0.2087, 0.2487, 0.2531], ["C", "2i", 0.1255, 0.7582, 0.8626], ["C", "2i", 0.1741, 0.7594, 0.1509], ["C", "2i", 0.186, 0.9259, 0.3561], ["C", "2i", 0.2141, 0.6111, 0.3621], ["C", "2i", 0.2083, 0.7836, 0.4053], ["C", "2i", 0.215, 0.8098, 0.4931], ["C", "2i", 0.2622, 0.7035, 0.6538], ["C", "2i", 0.3164, 0.1773, 0.4945], ["C", "2i", 0.2952, 0.7763, 0.9031], ["C", "2i", 0.3111, 0.788, 0.9905], ["C", "2i", 0.3282, 0.3233, 0.0169], ["C", "2i", 0.4442, 0.7857, 0.8502], ["O", "2i", 0.1665, 0.2958, 0.6863], ["O", "2i", 0.2257, 0.0977, 0.7888], ["O", "2i", 0.3016, 0.4054, 0.816], ["O", "2i", 0.4668, 0.2221, 0.7162], ["N", "2i", -0.0108, 0.7437, 0.8264], ["N", "2i", 0.1679, 0.045, 0.3165], ["N", "2i", 0.2189, 0.4705, 0.3254], ["N", "2i", 0.4322, 0.2084, 0.1931], ["H", "2i", 0.0493, 0.7779, 0.1853], ["H", "2i", 0.1673, 0.7996, 0.6814], ["H", "2i", 0.2146, 0.6209, 0.1483], ["H", "2i", 0.2109, 0.2397, 0.4612], ["H", "2i", 0.2399, 0.3804, 0.9724], ["H", "2i", 0.278, 0.8488, 0.1807], ["H", "2i", 0.2562, 0.5837, 0.6864], ["H", "2i", 0.3787, 0.2739, 0.5421], ["H", "2i", 0.2533, 0.2284, 0.0507], ["H", "2i", 0.3899, 0.4292, 0.0599], ["H", "2i", 0.3983, 0.7611, 0.6564], ["H", "2i", 0.4179, 0.1226, 0.4513], ["S", "2i", 0.1156, 0.8172, 0.0478], ["S", "2i", 0.199, 0.6231, 0.5475], ["S", "2i", 0.2292, 1.0078, 0.5559], ["S", "2i", 0.5034, 0.7824, 0.0497], ["Cl", "2i", 0.2914, 0.2546, 0.7519]], "relaxed_in": "r²SCAN+rVV10", "before_relaxation": {"source": "a measured one from the Crystallography Open Database", "space_group": "P-1", "cell": {"a": 7.63, "b": 7.704, "c": 16.41, "alpha": 96.25, "beta": 91.28, "gamma": 90.6}, "sites": [["Cu", "2i", 0.2081, 0.253, 0.2526], ["C", "2i", 0.1332, 0.7573, 0.8568], ["C", "2i", 0.16, 0.762, 0.1376], ["C", "2i", 0.1995, 0.9311, 0.3526], ["C", "2i", 0.2162, 0.6176, 0.3574], ["C", "2i", 0.2165, 0.788, 0.4014], ["C", "2i", 0.2249, 0.8081, 0.486], ["C", "2i", 0.269, 0.6808, 0.6392], ["C", "2i", 0.297, 0.1721, 0.4981], ["C", "2i", 0.3, 0.7677, 0.8987], ["C", "2i", 0.3108, 0.7777, 0.9834], ["C", "2i", 0.3301, 0.304, 0.0111], ["C", "2i", 0.4494, 0.7707, 0.8485], ["O", "2i", 0.1583, 0.2803, 0.6924], ["O", "2i", 0.2509, 0.0969, 0.7868], ["O", "2i", 0.2943, 0.3934, 0.8146], ["O", "2i", 0.4537, 0.236, 0.7158], ["N", "2i", 0.0017, 0.7497, 0.8232], ["N", "2i", 0.1883, 0.046, 0.3157], ["N", "2i", 0.2143, 0.4803, 0.3229], ["N", "2i", 0.4318, 0.2268, 0.1919], ["H", "2i", 0.0555, 0.7726, 0.1692], ["H", "2i", 0.1871, 0.7635, 0.6625], ["H", "2i", 0.2038, 0.6464, 0.1396], ["H", "2i", 0.2154, 0.1848, 0.4537], ["H", "2i", 0.2258, 0.3083, 0.9782], ["H", "2i", 0.2451, 0.8435, 0.1627], ["H", "2i", 0.2665, 0.5808, 0.669], ["H", "2i", 0.3056, 0.2785, 0.5323], ["H", "2i", 0.3072, 0.2398, 0.0559], ["H", "2i", 0.3557, 0.4253, 0.0345], ["H", "2i", 0.3839, 0.7319, 0.645], ["H", "2i", 0.4105, 0.1488, 0.4736], ["S", "2i", 0.1141, 0.8009, 0.0354], ["S", "2i", 0.2159, 0.6185, 0.5341], ["S", "2i", 0.233, 0.9962, 0.5532], ["S", "2i", 0.4926, 0.7798, 0.0467], ["Cl", "2i", 0.2908, 0.2519, 0.753]]}}, "measured": ["Measured at 296 K: a = 7.630 Å, b = 7.704 Å, c = 16.410 Å, α = 96.25°, β = 91.28° and γ = 90.60° (Suenaga et al., Journal of the Chemical Society, Dalton Transactions, 1998; COD 7028109). The relaxed volume is 7.0% smaller. In the measured cell, the relaxed fractional coordinates put every atom but H within 0.29 Å of its measured place, and every H within 0.59 Å. A measured place of H is often rough, above all where it was found with X-rays, which hardly see H and put it too near the atom that it is bonded to. One Cl atom's 4 nearest O in the measured crystal lie at a mean of 1.41 Å, and in the relaxed one the same atoms lie at a mean of 1.45 Å. One C atom's nearest N in the measured crystal lies at 1.13 Å, and in the relaxed one those two lie 1.16 Å apart. Either the calculation or the measurement may be at fault, since published coordinates are often much less sure than the cell."], "notes_on_the_results": {"notes": ["DFT reaches this structure both by itself and after a learned potential has taken the relaxation's first steps. No distortion of lower symmetry was looked for, except any that an order of spins or orbitals brings, so the crystal may be unstable against one.", "Its volume ends 7% smaller than in the measured structure from which it began. The calculation leaves out thermal and zero-point expansion.", "The strongest bonds, judged by their lengths, form layers and separate ClO₄ groups, and the shortest contact between those is O–H at 2.25 Å. Between atoms other than H it is O–S at 2.90 Å.", "No moments survive from a start with parallel spins.", "The band gap is indirect, from Γ to the zone-boundary point k = (0, 0.5, 0). The least direct gap lies at the zone-boundary point k = (0, 0.5, 0). Here k is in the reciprocal axes of the conventional cell."]}, "run_times": {"relaxation_and_ground_state": ["The learned potential PET-MAD, first guess at the structure, which DFT may not use (76 atoms): 70 s on 4 vCPUs (AMD EPYC).", "r²SCAN+rVV10 single point, 2 runs (76 atoms, 12 k-points, spin-polarised): 15 to 20 s each on 16 vCPUs (AMD EPYC).", "r²SCAN+rVV10 relaxation, 3 runs (76 atoms): from 36 s (9 k-points, 11 steps) to 64 s (12 k-points, 16 steps) on 16 vCPUs (AMD EPYC), summing to 2.3 min.", "r²SCAN+rVV10 single point with band energies, 3 runs (76 atoms, 12 k-points): from 24 s (bands at 30 k-points) to 33 s (bands at 56 k-points) on 16 vCPUs (AMD EPYC), summing to 82 s.", "Together these used 72 vCPU-minutes."]}}